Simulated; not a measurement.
{"material": "Tl(0001) on Sc₂O₃(110) (bixbyite structure)", "family": "metal films on oxides and halides", "design": {"metal": "Tl(0001)", "substrate": "Sc2O3(110)"}, "interface": "Tl(0001) on Sc₂O₃(110) (bixbyite structure)", "metal_structure": "hcp", "model": "A clean film on a clean face, at 0 K. It is strained to a common cell with at least six of its atoms to a layer, and never to a smaller one or a multiple of that, even where the two lattices match, so it usually meets the face at many different sites. The work of adhesion is the work to part them, or twice the metal's surface energy if that is less. The contact angle follows from it by the Young–Dupré equation.", "method": "r²SCAN+rVV10 with PAW at 450 eV, in the DFT code. The learned potential PET-MAD searched for the face's reconstruction and the film's placing, and DFT relaxed the lowest that it found, with the ceramic's lower half held and the film's outer layers rigid. There is no dipole correction. Each material's crystal and surface energy, and an insulator's band edges, were calculated once beforehand, and aren't among this design's timed runs.", "check_against_measurements": {"summary": "The work of adhesion was compared with published wetting, mostly read at second hand (Harding 1970, Ogino 1973, Li 1992, Gladkikh 2015, and others). Nearly all is of liquid drops, whose works were divided by 0.78, the median ratio of the liquids' measured tensions to the calculated surface energies. On 46 pairs, changes were 0.73 J/m² off, against 0.84 for predicting none, but changes of substrate alone were no better than predicting none, and Fe, Co and Ni on silica came out about 1 J/m² too low. So the least change is supported only for a change of metal. A single contact angle, fitted to all pairs, does better, at 0.60. Pairs that reacted in the laboratory were left out, though some are allowed here, such as Ti on MgO. The angle was not scored, and the height and the barrier are unchecked. Three pairs that were found later, on Y₂O₃ and BaTiO₃, were missed by 0.4 to 0.6 J/m², and leave those figures nearly as they are. Only 16 of the listed crystals were compared, so the rest are unchecked, as are films of Sb, Bi and compounds.", "properties": {"work of adhesion": {"bar": "missed, with an error in a change of 0.73 J/m² where at most 0.45 was allowed, and 73% of signs right where 80% were needed", "least_change_taken_as_resolved": "0.8 J/m²"}}, "failed": {"a work of adhesion's change between two substrates": "an error in a change of 0.68 J/m², against a bar of 0.45 and 0.60 for predicting no change"}}, "warnings": ["To fit the cell, the film is strained by over 7% in one direction, far more than a thick film would hold. The work to part is that strained film's, while the metal's surface energy, which sets the contact angle and caps the work of adhesion, is the unstrained one."], "work_of_adhesion_J_per_m2": 0.61, "work_to_part_J_per_m2": 0.61, "work_to_part_before_sides_relax_J_per_m2": 0.69, "work_to_part_by_PET_MAD_J_per_m2": 0.37, "given_back_as_sides_relax_J_per_m2": {"film": 0.04, "ceramic": 0.05}, "contact_angle_degrees": 73, "metal_surface_energy_J_per_m2": 0.47, "ceramic_surface_energy_mean_of_both_faces_J_per_m2": 1.65, "first_layer_above_highest_ceramic_atom_angstrom": 2.48, "first_layer_to_nearest_ceramic_atom": {"Tl–Sc": {"least_angstrom": 3.22, "mean_angstrom": 3.43, "film_atoms": 13, "film_atoms_near_the_least": 11, "near_means_within_angstrom": 0.35}, "Tl–O": {"least_angstrom": 2.51, "mean_angstrom": 3.1, "film_atoms": 13, "film_atoms_near_the_least": 5, "near_means_within_angstrom": 0.35}}, "in_the_top_angstrom_of_a_cell_of_the_bare_face": "6 O and 4 Sc", "area_angstrom2": 136.2, "film_principal_strains": [0.0797, -0.0796], "angle_as_laid_between_film_shortest_in_plane_bond_and_face_shortest_repeat_degrees": 9.4, "k_mesh": [3, 2, 1], "electron_barrier_with_HSE06_edges_eV": 2.12, "ceramic_HSE06_gap_on_its_mesh_eV": 5.7, "barrier_range_over_the_middle_atoms_eV": 0.22, "barrier_definition": "The bulk's HSE06 conduction edge, lined up on the electrostatic potential at the slab's middle atoms, less the slab's r²SCAN+rVV10 Fermi level. The range is the span of those atoms' line-ups. That span is between single sites of a thin, relaxed slab, and isn't the mean's error. In 173 test designs the innermost atoms alone moved the mean by at most about 0.25 eV.", "bulk_HSE06_and_r2SCAN_edges_seconds_on_16_CPUs": 738, "structure_relaxed_by_PET_MAD": {"cell_angstrom": [[8.498, 0.0, 0.0], [2.833, 16.025, 0.0], [0.0, 0.0, 34.66]], "elements": ["Sc", "Sc", "O", "O", "O", "O", "O", "O", "Sc", "Sc", "Sc", "Sc", "O", "O", "O", "O", "O", "O", "Sc", "Sc", "O", "O", "Sc", "Sc", "O", "O", "O", "O", "Sc", "Sc", "Sc", "Sc", "O", "O", "O", "O", "Sc", "Sc", "O", "O", "Sc", "Sc", "O", "O", "O", "O", "O", "O", "Sc", "Sc", "Sc", "Sc", "O", "O", "O", "O", "O", "O", "Sc", "Sc", "O", "O", "Sc", "Sc", "O", "O", "O", "O", "Sc", "Sc", "Sc", "Sc", "O", "O", "O", "O", "Sc", "Sc", "O", "O", "Sc", "Sc", "O", "O", "O", "O", "O", "O", "Sc", "Sc", "Sc", "Sc", "O", "O", "O", "O", "O", "O", "Sc", "Sc", "O", "O", "Sc", "Sc", "O", "O", "O", "O", "Sc", "Sc", "Sc", "Sc", "O", "O", "O", "O", "Sc", "Sc", "O", "O", "Sc", "Sc", "O", "O", "O", "O", "O", "O", "Sc", "Sc", "Sc", "Sc", "O", "O", "O", "O", "O", "O", "Sc", "Sc", "O", "O", "Sc", "Sc", "O", "O", "O", "O", "Sc", "Sc", "Sc", "Sc", "O", "O", "O", "O", "Sc", "Sc", "O", "O", "Tl", "Tl", "Tl", "Tl", "Tl", "Tl", "Tl", "Tl", "Tl", "Tl", "Tl", "Tl", "Tl", "Tl", "Tl", "Tl", "Tl", "Tl", "Tl", "Tl", "Tl", "Tl", "Tl", "Tl", "Tl", "Tl", "Tl", "Tl", "Tl", "Tl", "Tl", "Tl", "Tl", "Tl", "Tl", "Tl", "Tl", "Tl", "Tl", "Tl", "Tl", "Tl", "Tl", "Tl", "Tl", "Tl", "Tl", "Tl", "Tl", "Tl", "Tl", "Tl"], "positions_angstrom": [[1.056, 5.086, 5.617], [6.721, 13.098, 5.617], [5.356, 1.201, 5.5], [2.523, 9.213, 5.5], [4.778, 6.732, 5.508], [10.444, 14.744, 5.508], [8.932, 7.026, 5.58], [6.099, 15.039, 5.58], [4.031, 2.662, 5.794], [9.697, 10.674, 5.794], [6.845, 6.725, 5.796], [4.013, 14.737, 5.796], [0.856, 0.672, 5.874], [6.522, 8.684, 5.874], [7.66, 4.728, 5.83], [4.827, 12.741, 5.83], [2.112, 3.327, 5.669], [7.778, 11.339, 5.669], [7.277, 0.722, 5.96], [4.444, 8.734, 5.96], [4.845, 3.979, 7.0], [10.511, 11.991, 7.0], [1.596, 7.855, 7.01], [7.261, 15.867, 7.01], [2.138, 5.746, 7.156], [7.804, 13.758, 7.156], [7.808, 2.316, 7.304], [4.976, 10.328, 7.304], [4.238, 5.977, 7.326], [9.903, 13.99, 7.326], [1.361, 2.012, 7.245], [7.027, 10.024, 7.245], [3.474, 1.665, 7.42], [9.14, 9.677, 7.42], [6.303, 6.198, 7.683], [3.47, 14.211, 7.683], [6.873, 4.112, 7.621], [4.04, 12.124, 7.621], [3.655, 7.965, 7.674], [9.321, 15.977, 7.674], [4.021, 3.147, 8.888], [9.687, 11.16, 8.888], [0.818, 0.73, 8.933], [6.483, 8.743, 8.933], [9.319, 7.304, 8.915], [6.487, 15.316, 8.915], [1.894, 3.238, 8.996], [7.559, 11.25, 8.996], [1.614, 5.288, 9.134], [7.28, 13.3, 9.134], [7.296, 1.279, 9.107], [4.464, 9.291, 9.107], [8.089, 4.862, 9.195], [5.256, 12.874, 9.195], [3.776, 5.174, 9.267], [9.442, 13.186, 9.267], [6.062, 3.002, 9.269], [3.229, 11.015, 9.269], [7.292, 6.878, 9.362], [4.459, 14.89, 9.362], [6.336, 0.096, 10.507], [3.503, 8.108, 10.507], [1.61, 1.864, 10.559], [7.275, 9.876, 10.559], [3.761, 2.042, 10.587], [9.427, 10.054, 10.587], [6.078, 5.863, 10.77], [3.245, 13.876, 10.77], [7.081, 16.023, 10.808], [9.914, 8.01, 10.808], [7.076, 4.009, 10.836], [4.243, 12.021, 10.836], [8.086, 2.149, 10.91], [5.254, 10.161, 10.91], [1.897, 5.97, 11.083], [7.562, 13.982, 11.083], [4.046, 6.153, 11.085], [9.712, 14.165, 11.085], [7.829, 7.912, 11.157], [4.996, 15.924, 11.157], [6.886, 1.149, 12.315], [4.049, 9.159, 12.313], [8.088, 4.992, 12.429], [5.252, 13.002, 12.431], [1.901, 2.816, 12.425], [7.561, 10.826, 12.43], [6.078, 3.134, 12.492], [3.241, 11.147, 12.489], [6.884, 6.723, 12.562], [4.051, 14.736, 12.559], [4.045, 2.72, 12.575], [9.706, 10.729, 12.577], [3.76, 4.776, 12.677], [9.423, 12.787, 12.677], [4.847, 0.723, 12.731], [2.01, 8.738, 12.736], [4.848, 7.286, 12.743], [10.512, 15.296, 12.743], [1.617, 4.873, 12.842], [7.28, 12.882, 12.837], [4.873, 16.006, 14.002], [7.698, 8.002, 14.006], [7.29, 3.857, 14.054], [4.443, 11.869, 14.051], [7.829, 1.775, 14.073], [4.984, 9.791, 14.076], [2.168, 6.338, 14.28], [7.827, 14.341, 14.276], [1.422, 2.009, 14.281], [7.077, 10.016, 14.287], [4.25, 6.011, 14.287], [9.909, 14.025, 14.284], [6.331, 5.667, 14.382], [3.493, 13.68, 14.38], [3.508, 2.226, 14.59], [9.161, 10.246, 14.597], [4.042, 0.144, 14.511], [9.7, 8.158, 14.522], [0.83, 4.013, 14.672], [6.483, 12.024, 14.675], [6.855, 7.107, 15.814], [4.028, 15.122, 15.806], [3.662, 4.719, 15.942], [9.306, 12.744, 15.946], [6.47, 3.255, 15.893], [3.607, 11.278, 15.89], [4.738, 7.242, 15.923], [10.409, 15.256, 15.92], [7.292, 1.267, 16.07], [4.431, 9.274, 16.061], [1.651, 5.292, 16.142], [7.294, 13.279, 16.13], [5.227, 0.867, 16.179], [2.372, 8.895, 16.191], [0.949, 1.185, 16.178], [6.59, 9.204, 16.191], [8.916, 7.008, 16.253], [6.088, 15.002, 16.247], [4.417, 2.838, 16.405], [10.053, 10.855, 16.414], [9.227, 4.081, 17.509], [6.362, 12.081, 17.516], [4.495, 5.798, 17.476], [10.156, 13.832, 17.467], [6.578, 5.99, 17.481], [3.741, 14.009, 17.486], [3.218, 1.773, 17.807], [8.842, 9.8, 17.831], [7.092, 4.022, 17.654], [4.222, 12.036, 17.649], [7.05, 15.997, 17.645], [9.89, 7.976, 17.667], [2.603, 6.415, 17.846], [8.273, 14.437, 17.904], [7.648, 1.954, 18.018], [4.752, 9.964, 18.011], [1.196, 2.215, 17.86], [6.799, 10.201, 17.889], [5.074, 3.902, 18.112], [2.203, 11.939, 18.122], [13.853, 16.066, 20.807], [16.043, 18.668, 20.204], [12.413, 9.737, 20.472], [14.74, 12.286, 20.81], [16.944, 14.703, 20.674], [10.618, 17.266, 20.594], [10.252, 3.849, 20.798], [12.765, 6.199, 20.944], [15.35, 8.505, 20.875], [9.437, 11.038, 20.143], [11.645, 13.638, 20.886], [7.266, 4.989, 20.976], [9.809, 7.381, 20.955], [11.497, 15.432, 23.668], [13.887, 17.88, 23.588], [9.799, 9.301, 23.608], [12.212, 11.679, 23.572], [14.562, 14.183, 23.618], [16.912, 16.653, 23.569], [8.031, 3.035, 23.623], [10.449, 5.54, 23.659], [12.855, 8.051, 23.653], [15.262, 10.479, 23.619], [9.144, 12.916, 23.56], [13.489, 4.252, 23.604], [7.405, 6.799, 23.692], [13.817, 15.976, 26.402], [16.214, 18.441, 26.402], [12.073, 9.812, 26.402], [14.47, 12.278, 26.402], [16.867, 14.743, 26.402], [10.766, 17.208, 26.402], [10.33, 3.649, 26.402], [12.727, 6.114, 26.402], [15.124, 8.58, 26.402], [9.023, 11.045, 26.402], [11.42, 13.51, 26.402], [7.279, 4.882, 26.402], [9.676, 7.347, 26.402], [12.001, 15.565, 29.16], [14.398, 18.03, 29.16], [10.258, 9.402, 29.16], [12.654, 11.867, 29.16], [15.051, 14.332, 29.16], [17.448, 16.798, 29.16], [8.514, 3.238, 29.16], [10.911, 5.704, 29.16], [13.308, 8.169, 29.16], [15.705, 10.634, 29.16], [9.604, 13.1, 29.16], [13.962, 4.471, 29.16], [7.86, 6.936, 29.16]]}, "structure_relaxed_by_DFT": {"cell_angstrom": [[8.498, 0.0, 0.0], [2.833, 16.025, 0.0], [0.0, 0.0, 34.66]], "elements": ["Sc", "Sc", "O", "O", "O", "O", "O", "O", "Sc", "Sc", "Sc", "Sc", "O", "O", "O", "O", "O", "O", "Sc", "Sc", "O", "O", "Sc", "Sc", "O", "O", "O", "O", "Sc", "Sc", "Sc", "Sc", "O", "O", "O", "O", "Sc", "Sc", "O", "O", "Sc", "Sc", "O", "O", "O", "O", "O", "O", "Sc", "Sc", "Sc", "Sc", "O", "O", "O", "O", "O", "O", "Sc", "Sc", "O", "O", "Sc", "Sc", "O", "O", "O", "O", "Sc", "Sc", "Sc", "Sc", "O", "O", "O", "O", "Sc", "Sc", "O", "O", "Sc", "Sc", "O", "O", "O", "O", "O", "O", "Sc", "Sc", "Sc", "Sc", "O", "O", "O", "O", "O", "O", "Sc", "Sc", "O", "O", "Sc", "Sc", "O", "O", "O", "O", "Sc", "Sc", "Sc", "Sc", "O", "O", "O", "O", "Sc", "Sc", "O", "O", "Sc", "Sc", "O", "O", "O", "O", "O", "O", "Sc", "Sc", "Sc", "Sc", "O", "O", "O", "O", "O", "O", "Sc", "Sc", "O", "O", "Sc", "Sc", "O", "O", "O", "O", "Sc", "Sc", "Sc", "Sc", "O", "O", "O", "O", "Sc", "Sc", "O", "O", "Tl", "Tl", "Tl", "Tl", "Tl", "Tl", "Tl", "Tl", "Tl", "Tl", "Tl", "Tl", "Tl", "Tl", "Tl", "Tl", "Tl", "Tl", "Tl", "Tl", "Tl", "Tl", "Tl", "Tl", "Tl", "Tl", "Tl", "Tl", "Tl", "Tl", "Tl", "Tl", "Tl", "Tl", "Tl", "Tl", "Tl", "Tl", "Tl", "Tl", "Tl", "Tl", "Tl", "Tl", "Tl", "Tl", "Tl", "Tl", "Tl", "Tl", "Tl", "Tl"], "positions_angstrom": [[1.056, 5.086, 5.617], [6.721, 13.098, 5.617], [5.356, 1.201, 5.5], [2.523, 9.213, 5.5], [4.778, 6.732, 5.508], [10.444, 14.744, 5.508], [8.932, 7.026, 5.58], [6.099, 15.039, 5.58], [4.031, 2.662, 5.794], [9.697, 10.674, 5.794], [6.845, 6.725, 5.796], [4.013, 14.737, 5.796], [0.856, 0.672, 5.874], [6.522, 8.684, 5.874], [7.66, 4.728, 5.83], [4.827, 12.741, 5.83], [2.112, 3.327, 5.669], [7.778, 11.339, 5.669], [7.277, 0.722, 5.96], [4.444, 8.734, 5.96], [4.845, 3.979, 7.0], [10.511, 11.991, 7.0], [1.596, 7.855, 7.01], [7.261, 15.867, 7.01], [2.138, 5.746, 7.156], [7.804, 13.758, 7.156], [7.808, 2.316, 7.304], [4.976, 10.328, 7.304], [4.238, 5.977, 7.326], [9.903, 13.99, 7.326], [1.361, 2.012, 7.245], [7.027, 10.024, 7.245], [3.474, 1.665, 7.42], [9.14, 9.677, 7.42], [6.303, 6.198, 7.683], [3.47, 14.211, 7.683], [6.873, 4.112, 7.621], [4.04, 12.124, 7.621], [3.655, 7.965, 7.674], [9.321, 15.977, 7.674], [4.021, 3.147, 8.888], [9.687, 11.16, 8.888], [0.818, 0.73, 8.933], [6.483, 8.743, 8.933], [9.319, 7.304, 8.915], [6.487, 15.316, 8.915], [1.894, 3.238, 8.996], [7.559, 11.25, 8.996], [1.614, 5.288, 9.134], [7.28, 13.3, 9.134], [7.296, 1.279, 9.107], [4.464, 9.291, 9.107], [8.089, 4.862, 9.195], [5.256, 12.874, 9.195], [3.776, 5.174, 9.267], [9.442, 13.186, 9.267], [6.062, 3.002, 9.269], [3.229, 11.015, 9.269], [7.292, 6.878, 9.362], [4.459, 14.89, 9.362], [6.336, 0.096, 10.507], [3.503, 8.108, 10.507], [1.61, 1.864, 10.559], [7.275, 9.876, 10.559], [3.761, 2.042, 10.587], [9.427, 10.054, 10.587], [6.078, 5.863, 10.77], [3.245, 13.876, 10.77], [7.081, 16.023, 10.808], [9.914, 8.01, 10.808], [7.076, 4.009, 10.836], [4.243, 12.021, 10.836], [8.086, 2.149, 10.91], [5.254, 10.161, 10.91], [1.897, 5.97, 11.083], [7.562, 13.982, 11.083], [4.046, 6.153, 11.085], [9.712, 14.165, 11.085], [7.829, 7.912, 11.157], [4.996, 15.924, 11.157], [6.878, 1.147, 12.318], [4.043, 9.158, 12.319], [8.092, 4.994, 12.41], [5.257, 13.003, 12.412], [1.895, 2.816, 12.41], [7.556, 10.826, 12.415], [6.073, 3.138, 12.478], [3.237, 11.15, 12.478], [6.879, 6.719, 12.57], [4.046, 14.73, 12.569], [4.041, 2.718, 12.582], [9.703, 10.727, 12.584], [3.762, 4.773, 12.665], [9.425, 12.783, 12.664], [4.846, 0.717, 12.723], [2.01, 8.731, 12.726], [4.844, 7.285, 12.735], [10.509, 15.296, 12.734], [1.618, 4.871, 12.848], [7.28, 12.882, 12.847], [4.867, 16.009, 13.984], [7.693, 8.001, 13.989], [7.293, 3.854, 14.05], [4.452, 11.865, 14.052], [7.833, 1.773, 14.046], [4.991, 9.786, 14.053], [2.167, 6.338, 14.27], [7.828, 14.346, 14.269], [1.419, 2.006, 14.279], [7.078, 10.016, 14.286], [4.245, 6.007, 14.296], [9.906, 14.019, 14.289], [6.328, 5.662, 14.364], [3.493, 13.674, 14.364], [3.502, 2.229, 14.568], [9.16, 10.242, 14.575], [4.037, 0.145, 14.522], [9.698, 8.156, 14.529], [0.827, 4.008, 14.652], [6.486, 12.022, 14.659], [6.847, 7.114, 15.806], [4.019, 15.129, 15.798], [3.664, 4.718, 15.921], [9.316, 12.733, 15.915], [6.477, 3.254, 15.869], [3.626, 11.273, 15.873], [4.736, 7.241, 15.91], [10.403, 15.252, 15.904], [7.286, 1.266, 16.051], [4.438, 9.274, 16.052], [1.648, 5.3, 16.148], [7.3, 13.303, 16.145], [5.228, 0.865, 16.161], [2.381, 8.886, 16.168], [0.933, 1.186, 16.16], [6.586, 9.206, 16.176], [8.908, 7.016, 16.237], [6.075, 15.022, 16.234], [4.416, 2.839, 16.395], [10.065, 10.85, 16.401], [9.218, 4.054, 17.465], [6.361, 12.069, 17.479], [4.495, 5.792, 17.474], [10.158, 13.814, 17.45], [6.58, 5.967, 17.436], [3.74, 13.988, 17.445], [3.195, 1.779, 17.737], [8.841, 9.802, 17.769], [7.088, 4.007, 17.652], [4.225, 12.022, 17.657], [7.042, 16.012, 17.642], [9.884, 7.986, 17.655], [2.594, 6.414, 17.791], [8.25, 14.412, 17.804], [7.621, 1.944, 17.981], [4.75, 9.959, 17.989], [1.181, 2.191, 17.867], [6.806, 10.197, 17.889], [5.07, 3.893, 18.087], [2.206, 11.923, 18.091], [13.857, 16.119, 20.602], [16.143, 18.685, 20.257], [12.355, 9.718, 20.401], [14.704, 12.343, 20.595], [16.927, 14.722, 20.516], [10.636, 17.25, 20.474], [10.343, 3.853, 20.636], [12.847, 6.204, 20.829], [15.35, 8.521, 20.717], [9.39, 11.072, 20.16], [11.652, 13.697, 20.647], [7.369, 5.041, 20.772], [9.842, 7.321, 20.808], [11.602, 15.467, 23.428], [14.02, 17.887, 23.336], [9.795, 9.361, 23.315], [12.227, 11.689, 23.303], [14.632, 14.187, 23.364], [17.032, 16.66, 23.321], [8.152, 3.048, 23.361], [10.526, 5.54, 23.448], [12.866, 8.098, 23.435], [15.288, 10.536, 23.367], [9.202, 12.953, 23.304], [13.584, 4.254, 23.385], [7.437, 6.812, 23.462], [13.758, 15.965, 26.05], [16.155, 18.43, 26.05], [12.015, 9.802, 26.05], [14.412, 12.267, 26.05], [16.808, 14.732, 26.05], [10.707, 17.198, 26.05], [10.271, 3.638, 26.05], [12.668, 6.104, 26.05], [15.065, 8.569, 26.05], [8.964, 11.034, 26.05], [11.361, 13.5, 26.05], [7.221, 4.871, 26.05], [9.618, 7.336, 26.05], [11.942, 15.554, 28.808], [14.339, 18.019, 28.808], [10.199, 9.391, 28.808], [12.596, 11.856, 28.808], [14.993, 14.321, 28.808], [17.39, 16.787, 28.808], [8.455, 3.227, 28.808], [10.852, 5.693, 28.808], [13.249, 8.158, 28.808], [15.646, 10.623, 28.808], [9.545, 13.089, 28.808], [13.903, 4.46, 28.808], [7.802, 6.925, 28.808]]}, "run_times": ["search of a film's placings with PET-MAD (212 atoms): 158 s on 16 vCPUs (AMD EPYC).", "r²SCAN+rVV10 relaxation of a slab, 5 runs (52 to 212 atoms): 66 to 1,071 s each on 16 vCPUs (AMD EPYC, Intel Xeon).", "r²SCAN+rVV10 levels of a slab (212 atoms): 197 s on 16 vCPUs (AMD EPYC)."]}